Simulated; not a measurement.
{"formula": "Ga2GeSe", "space_group": "I-42d", "property": "point defect", "of": {"defect": "interstitial Ge"}, "method": {"name": "r²SCAN supercell at one k-point, searched from several starting structures in PBEsol, corrected for its size, and set against HSE06's band edges", "program": "VASP 6.6.1, with our DFT code for the band edges and the permittivity, and pydefect 0.10.1 for the correction", "known_error": "This sort of defect wasn't checked systematically, but donors' levels deeper than 0.1 eV were 0.4 eV from measured ones on average, and anion vacancies' 0.6 eV; formation energies were 0.5 eV off for Schottky and Frenkel pairs, nearly all in halides, and a like calculation of neutral oxygen vacancies was 0.8 eV off."}, "notes": ["Charges from +4 to −2 were calculated, in a supercell of 48 atoms whose images lie 10.7 Å apart. There, at one mean-value k-point, away from Γ, VASP relaxed 40 defect structures with PBEsol, and then, with r²SCAN, the best at each charge that the defect held. A relaxation stops, often at its first step in the second functional, once it is predicted to gain under 4 meV more in the first or 8 meV in the second, and that gain is counted. One that runs out of steps may have up to 50 meV left. The size correction (after Kumagai and Oba) uses a static permittivity of 15.5 to 16.4 by axis."], "caution": "Some of these results are doubtful; see the notes after them.", "structure": {"cell": {"a": 5.728, "c": 11.579}, "sites": [["Ga", "8d", 0.2283, 0.25, 0.125], ["Ge", "4a", 0, 0, 0], ["Se", "4b", 0, 0, 0.5]], "relaxed_in": "r²SCAN", "starting_structure": "a calculated one from the Alexandria database"}, "values": {"host_band_gap_eV": 1.2, "stable_charges": [2, 1, 0, -2], "transition_levels": [{"charges": "+2/+1", "above_valence_band_eV": 0.62, "below_conduction_band_eV": 0.57}, {"charges": "+1/0", "above_valence_band_eV": 0.72, "below_conduction_band_eV": 0.48}, {"charges": "0/-2", "above_valence_band_eV": 0.91, "below_conduction_band_eV": 0.29}], "formation_energy_with_fermi_level_at_valence_band_top_eV": {"+3": 2.48, "+2": 1.7, "+1": 2.33, "0": 3.05, "-1": 4.07, "-2": 4.87}, "formation_energy_with_fermi_level_in_mid_gap_eV": 2.9, "growth_for_these_energies": {"favours_the_defect": "most", "chemical_potentials_from_elements_at_0_K_eV": {"Ge": 0.0}, "in_equilibrium_with": ["elemental Ge"]}, "opposite_growth": {"chemical_potentials_from_elements_at_0_K_eV": {"Ge": -0.03}, "in_equilibrium_with": ["elemental Ga", "solid GaSe from the Materials Project"], "adds_to_formation_energy_eV": 0.02}, "unpaired_electrons": {"+2": 0, "+1": 1, "0": 0, "-2": 0}, "capture_of_a_carrier": {"charge_before": 1, "captures": "hole", "zero_phonon_line_eV": 0.62, "relaxation_energy_eV": 0.37, "mean_phonon_energy_meV": null, "huang_rhys_factor": null, "classical_barrier_to_nonradiative_capture_eV": null, "emission_peak_if_radiative_eV": null, "emission_width_at_300_K_eV": null}}, "ground_state": {"method": "r²SCAN", "program": "our DFT code", "energy_above_hull_meV_per_atom": 0, "magnetic_order": "none"}, "notes_on_the_results": {"notes": ["Aligned by the mean electrostatic potential, HSE06's valence-band top lies 0.15 eV below r²SCAN's, and its conduction-band bottom 0.22 eV above r²SCAN's, whose gap is 0.83 eV with the supercell's settings. Unless it is said below, a deep level stays put while those edges move, so its depth changes by that edge's shift.", "The level (0/−2) takes more than one electron at once (negative U), and there the charge −1 lies 0.11 eV higher.", "At a charge of +2, it has 4 Ga at 2.67 to 2.79 Å, 3 Ge at 2.83 to 2.91 Å and 3 Se at 2.86 to 3.04 Å. At a charge of +1, with one unpaired electron and 34% of the atoms' spin on one Ge and one Ga, it has 3 Ga at 2.48 to 2.98 Å, 1 Se at 2.48 Å and 2 Ge at 2.72 to 2.76 Å, and one Se atom has moved 1.0 Å away from it. At a charge of 0, it has 2 Ga at 2.44 to 2.80 Å, 1 Se at 2.48 Å and 2 Ge at 2.72 to 2.79 Å, and one Se atom has moved 1.0 Å away from it. At a charge of −2, it has 2 Ga at 2.41 Å, 1 Se at 2.41 Å and 1 Ge at 2.47 Å, and one Se atom has moved 1.3 Å away from it.", "At a charge of +1 the defect can capture a hole from the valence-band top, which frees 0.62 eV. The atoms then rearrange, by 23.6 amu^½ Å in mass-weighted distance, and give 0.37 eV to phonons, so the emission peaks at 0.25 eV. Of that relaxation, 0.02 eV is the correction for the cell's size, mostly for the ions' polarisation beyond it. The motion and its forces are only those within the cell. An atom moves by 1.5 Å or more, so that distance is too long if a like site lies nearer. By the forces that set off that motion, the phonons' mean energy is 11 meV, and so the Huang–Rhys factor is 36. That makes the band 0.15 eV wide at half its height in the cold, and 0.33 eV at 300 K. The two states' parabolas cross 0.04 eV up, which is the classical barrier to capture without light. Any error in HSE06's gap passes into these energies. One pair of parabolas doesn't describe so long a move, so the phonons' energy, the Huang–Rhys factor and the barrier can't be trusted. By these energies so much of what the capture frees goes to phonons that it would hardly give light, so its peak and width are only for information. In our tests in GaN, this method's emission peaks were 0.15 to 0.9 eV too low.", "That near the conduction-band bottom, and at so high a charge, (0/−2) may not lie in the gap at all, given the error of the correction for the cell's size.", "With the Fermi level at the valence-band top, the formation energy is 3.22 eV at a charge of +4. By these runs that charge is never stable, and in a larger cell the defect may not keep it.", "At a charge of +3, where it isn't stable, the last carriers may be the band's own, which only so small a cell holds near the defect. The charge +1 is stable by only 0.05 eV, which is within this method's error, so it may not be stable at all. Each charge's spin was chosen in PBEsol, at a k-point that splits degenerate levels, so a higher one may be the true one. Only its likeliest places were calculated, so a lower one may have been missed. Only the nearest neighbours are listed, so longer bonds may be left out.", "The remaining notes are on the crystal's structure and ground state.", "At its size, the gap in r²SCAN is typically 20 to 40% too narrow, by our tests, and can be under half the real one."]}, "run_times": {"this_property": ["Our DFT code, r²SCAN single point (8 atoms, 75 k-points): 15 s on 4 vCPUs (Intel Xeon).", "Our DFT code, HSE06 single point with band energies (8 atoms, 75 k-points, bands at 1 k-point): 26 s on 16 vCPUs (AMD EPYC).", "Our DFT code, r²SCAN single point with band energies (8 atoms, 5×5×5 k-mesh, bands at 4 k-points): 10 s on 4 vCPUs (AMD EPYC).", "Our DFT code, r²SCAN DFPT Γ-point phonons, permittivity and Born charges with their ground state (8 atoms, 147 k-points, further k-points of its own for the field's response): 79 s on 16 vCPUs (AMD EPYC).", "pydefect, finite-size charge corrections, 39 runs: 2 to 3 s each on 4 vCPUs, summing to 86 s.", "Its runs, timed or not, include those on the perfect crystal, and any on an element, but not those behind its hull of competing phases."]}}